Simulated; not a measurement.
{"formula": "CsDyS2", "space_group": "R-3m", "property": "Seebeck coefficient against doping and temperature", "of": {"carriers": "electrons"}, "method": {"name": "Boltzmann equation at a constant relaxation time, on r²SCAN's bands with spin–orbit coupling and without rVV10", "program": "VASP 6.6.1 and BoltzTraP2 26.3.1", "known_error": "In our only tests with gaps over 1 eV in r²SCAN, on three oxides and TiCoSb, whose gaps reach 2.2 eV, it fell short of all 14 measured coefficients, typically by a third. Our checks add no k-points between the lines that a note describes, so a value can occasionally be off by several times what they show, above all where many bands cross near an edge, as in a supercell."}, "notes": ["The bands are VASP's, with its own PAW files, since our DFT code can't give spin–orbit coupling with the PAW files that we made to hold 4f in the core. So their gap without the coupling can differ from the ground state's.", "Each mass is that of one parabolic band with as many electrons and the same conductivity or Seebeck coefficient.", "The values without an axis are for grains of all orientations side by side.", "While one sign of carrier conducts, the coefficient depends on how the relaxation time changes with energy, and not on its length. The second set of values has scattering in proportion to the density of states, which in doped crystals missed measurements by more, nearly always falling short, and sometimes had the wrong sign.", "The highest power factor is sought among the dopings of 10¹⁷ to 10²¹ per cm³ that give the coefficient the carriers' own sign, and leave the Fermi level within 0.5 eV of the gap.", "Doping only moves the Fermi level in the static crystal's bands, which is crude at 10²¹ per cm³. Phonon drag and polarons are left out, and whether the crystal can be so doped or so heated isn't calculated.", "The remaining notes are on the crystal's structure and ground state.", "Dy is calculated as trivalent, with its 4f electrons held in the core, so their moment and levels are left out. Its PAW file is pslibrary's, regenerated with an added f projector that was set by agreement with VASP.", "The gap in r²SCAN+rVV10 is usually too narrow, but the 4f levels that are left out, above all Pr's and Tb's, can really lie inside a wide gap, and make the real one narrower still."], "structure": {"cell": {"a": 4.052, "c": 24.061}, "sites": [["Cs", "3a", 0, 0, 0], ["Dy", "3b", 0, 0, 0.5], ["S", "6c", 0, 0, 0.2276]], "relaxed_in": "r²SCAN+rVV10", "starting_structure": "a calculated one from the Materials Project"}, "values": {"net_doping_per_cm3": [1e+18, 1e+19, 1e+20, 1e+21], "seebeck_coefficient_microvolt_per_K": {"300 K": [-512, -316, -138, -36], "600 K": [-603, -405, -215, -70], "900 K": [-656, -458, -264, -100]}, "seebeck_coefficient_with_scattering_by_density_of_states_microvolt_per_K": {"300 K": [-467, -272, -102, -20], "600 K": [-556, -358, -171, -41], "900 K": [-607, -409, -217, -62]}, "seebeck_coefficient_by_axis_microvolt_per_K": {"a": {"300 K": [-513, -316, -138, -36], "600 K": [-604, -406, -215, -71], "900 K": [-658, -460, -266, -103]}, "c": {"300 K": [-512, -315, -137, -34], "600 K": [-601, -404, -213, -66], "900 K": [-653, -455, -260, -93]}}, "conductivity_over_relaxation_time_1e18_per_ohm_m_s": {"300 K": [0.059, 0.59, 5.8, 54], "600 K": [0.058, 0.58, 5.7, 53], "900 K": [0.056, 0.56, 5.6, 52]}, "conductivity_over_relaxation_time_by_axis_1e18_per_ohm_m_s": {"a": {"300 K": [0.064, 0.64, 6.3, 59], "600 K": [0.063, 0.63, 6.2, 58], "900 K": [0.061, 0.61, 6.1, 57]}, "c": {"300 K": [0.05, 0.49, 4.9, 43], "600 K": [0.048, 0.48, 4.7, 42], "900 K": [0.046, 0.46, 4.5, 41]}}, "fermi_level_above_the_conduction_band_bottom_eV": {"300 K": [-0.09, -0.03, 0.06, 0.3], "600 K": [-0.23, -0.11, 0.02, 0.29], "900 K": [-0.4, -0.22, -0.03, 0.27]}, "conductivity_mass_in_electron_masses": {"300 K": [0.48, 0.48, 0.48, 0.53], "600 K": [0.49, 0.49, 0.49, 0.53], "900 K": [0.5, 0.5, 0.51, 0.54]}, "seebeck_mass_in_electron_masses": {"300 K": [1.2, 1.2, 1.2, 1.2], "600 K": [1.2, 1.2, 1.2, 1.2], "900 K": [1.2, 1.2, 1.2, 1.2]}, "highest_power_factor_over_relaxation_time_1e10_W_per_m_K2_s": {"300 K": 11, "600 K": 31, "900 K": 55}, "doping_at_that_power_factor_per_cm3": {"300 K": 1e+20, "600 K": 3e+20, "900 K": 5e+20}, "seebeck_coefficient_at_that_power_factor_microvolt_per_K": {"300 K": -130, "600 K": -134, "900 K": -137}, "gap_of_these_bands_eV": 2.41}, "ground_state": {"method": "r²SCAN+rVV10", "program": "our DFT code", "energy_above_hull_meV_per_atom": 0, "magnetic_order_without_4f_moments": "none"}, "notes_on_the_results": {"notes": ["The bands have a gap of 2.41 eV, against a gap of 2.47 eV without spin–orbit coupling. The 4f electrons of Dy are held in the core. That leaves out their moments, which would scatter the carriers, and their levels, which may lie in the gap and trap them.", "Within 0.3 eV of their bottom, the conduction bands have minima at the zone-boundary point k = (0, 0.5, 1) (3 valleys). Here k is in the reciprocal axes of the conventional cell. Valleys with a barrier of under 15 meV between them count as one. Where two bands cross, the interpolation can make the crossing look like a valley.", "The sums count the calculated bands' states within 1.2 eV of the band edges, with BoltzTraP2's limit on the Fermi function's argument (fd._FD_XMAX) set to 60. For the second set, our script finds the mean squared velocity at each energy in bins of 0.005 meV, on up to eight randomly shifted k-meshes.", "BoltzTraP2 interpolated the bands from 1,145 k-points that symmetry leaves distinct, and misses further points near the edges by about 1 meV. The crystal's lattice planes lie up to 8.0 Å apart, so each k-point near a band edge was put on a line of 16 across the zone, at right angles to those planes. As a check, the sums were repeated with lines of half as many, and with a Fourier series that is smoother from one line to the next, each time with other random shifts. That changes the given tables of Seebeck coefficients and conductivities by 1% or less, with a coefficient's size taken as at least 86 μV/K and at most 500."]}, "run_times": {"this_property": ["VASP, r²SCAN single point, 2 runs (4 atoms): 17 s (49 k-points, light settings) and 56 s (242 k-points) on 4 vCPUs (AMD EPYC).", "VASP, r²SCAN single point with band energies (4 atoms, 100 k-points, bands at 77 k-points): 85 s on 4 vCPUs (AMD EPYC).", "VASP, r²SCAN+SOC single point with band energies, 7 runs (4 atoms, 100 k-points): from 6.7 min (bands at 89 k-points) to 25 min (bands at 235 k-points) on 4 vCPUs, summing to 2.0 h.", "BoltzTraP2, band interpolation and Boltzmann transport, 3 runs (4 atoms, 4 bands): from 17 s (581 irreducible k-points) to 22 s (1,145 irreducible k-points) on 4 vCPUs (AMD EPYC), summing to 56 s.", "BoltzTraP2, band interpolation and search for valleys (4 atoms, 4 bands, 212 irreducible k-points): 4 s on 4 vCPUs (Intel Xeon).", "Together these used 8.1 vCPU-hours."]}}